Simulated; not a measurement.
{"formula": "Cs2BeBr4", "space_group": "P2_1/m", "property": "band gap", "method": {"name": "HSE06, without phonons or spin–orbit coupling, but for the values that name the coupling", "program": "dft"}, "notes": ["Coordinates of k are in the reciprocal axes of the conventional cell."], "caution": "The crystal's structure or ground state is in some doubt; see the notes after the results.", "values": {"band_gap_eV": 5.7, "gap_type": "indirect", "valence_top_at": "zone-boundary point k = (0.5, 0, 0)", "conduction_bottom_at": "Γ", "least_direct_gap_eV": 5.75, "least_direct_gap_at": "Γ", "band_gap_with_spin_orbit_eV": 5.66}, "structure": {"cell": {"a": 7.029, "b": 7.319, "c": 9.74, "beta": 98.59}, "sites": [["Cs", "2e", 0.1966, 0.25, 0.379], ["Cs", "2e", 0.6891, 0.25, 0.9718], ["Be", "2e", 0.1868, 0.25, 0.7694], ["Br", "2e", 0.1917, 0.25, 0.0004], ["Br", "2e", 0.8924, 0.25, 0.6603], ["Br", "4f", 0.3362, 0.0058, 0.7121]], "relaxed_in": "r²SCAN+rVV10", "starting_structure": "a calculated one from the Alexandria database"}, "ground_state": {"method": "r²SCAN+rVV10", "program": "dft", "energy_above_hull_meV_per_atom": 16, "band_gap_eV": 5.1, "magnetic_order": "none"}, "notes_on_the_results": {"notes": ["The gap with spin–orbit coupling is HSE06's, less the 0.04 eV that the coupling takes from the gap in r²SCAN on this structure.", "The remaining notes are on the crystal's structure and ground state.", "The crystal lies 16 meV per atom above another structure of this formula, one built by analogy with a form of Cs₂ZnBr₄, in space group Pnma."], "on_the_method": {"known_error": "In our tests on ten ionic halides to which it gave 4 to 6 eV, HSE06 was 1.1 to 2.6 eV narrower than the measured band gap."}}, "run_times": {"this_property": ["HSE06 single point with band energies (14 atoms, 12 k-points, bands at 6 k-points): 18 s on 16 vCPUs (Intel Xeon).", "r²SCAN single point (14 atoms, 24 k-points): 10 s on 4 vCPUs (Intel Xeon).", "r²SCAN single point (14 atoms, 90 k-points): 12 s on 16 vCPUs (Intel Xeon).", "r²SCAN single point with band energies (14 atoms, 24 k-points, bands at 70 k-points): 8 s on 16 vCPUs (Intel Xeon).", "r²SCAN single point with band energies (14 atoms, 24 k-points, bands at 21 k-points): 30 s on 4 vCPUs (Intel Xeon).", "r²SCAN+SOC single point with band energies (14 atoms, 24 k-points, with a search for the band edges over many further k-points): 25 s on 16 vCPUs (Intel Xeon).", "Together these used 19 vCPU-minutes.", "Of these, the runs added for a study of the band edges with spin–orbit coupling (methods run: r²SCAN, r²SCAN+SOC) used 15 vCPU-minutes.", "A calculation may also rest on runs that weren't added for it."]}}